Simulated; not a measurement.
{"formula": "RbLiPa2S5", "space_group": "I4/mcm", "property": "band gap", "method": {"name": "HSE06, without phonons or spin–orbit coupling", "program": "dft", "known_error": "We have no test on such magnets, and in our tests on four magnetic dioxides of actinides HSE06 missed the measured gap by 0.3 eV on average."}, "notes": ["HSE06 with spin–orbit coupling isn't set up here for magnets.", "Spin–orbit coupling, which is left out, splits a partly filled f shell, and may change this gap markedly.", "Coordinates of k are in the reciprocal axes of the conventional cell.", "The remaining notes are on the crystal's structure and ground state.", "Few compounds of Pa have been made, so a missing competing phase is likelier than usual.", "A partly filled 5f shell has several states in r²SCAN, and a calculation can end in one that is up to 0.1 eV per atom above the lowest, with another gap and another ranking of the magnetic orders.", "r²SCAN puts the filled 5f levels of protactinium too high and the empty ones too low, so the real gap may be much wider than r²SCAN's.", "r²SCAN can choose the wrong magnetic order, or give one to a crystal that really has none."], "caution": "Some of these results are doubtful; see the notes after them.", "structure": {"cell": {"a": 7.646, "c": 14.204}, "sites": [["Rb", "4a", 0, 0, 0.25], ["Li", "4b", 0, 0.5, 0.25], ["Pa", "8h", 0.1603, 0.6603, 0], ["S", "4c", 0, 0, 0], ["S", "16l", 0.145, 0.645, 0.3784]], "relaxed_in": "r²SCAN", "starting_structure": "a calculated one from the Alexandria database"}, "values": {"band_gap_eV": 0.83, "gap_type": "direct", "valence_top_at": "zone-boundary point k = (0, 0, 1)", "conduction_bottom_at": "zone-boundary point k = (0, 0, 1)", "least_direct_gap_eV": 0.83, "band_gap_with_spin_orbit_eV": null, "sizes_of_the_largest_moments_within_atomic_spheres_μB": {"Pa": 0.86}}, "ground_state": {"method": "r²SCAN", "program": "dft", "energy_above_hull_meV_per_atom": 0, "band_gap_eV": 0.13, "band_gap_with_spin_orbit_eV": 0.0, "magnetic_order": "ferromagnetic", "kind_of_order_is_decided_in_this_method": false}, "notes_on_the_results": {"notes": ["Both edges belong to the majority spin.", "HSE06's state is the lower of two that were found with the d or f orbitals filled differently, by 3 meV per atom.", "The remaining notes are on the crystal's structure and ground state.", "The ground state's moments on protactinium are the spins alone, without the orbital moments that spin–orbit coupling brings. The real moments on protactinium, and their order, may be quite different, or they may vanish.", "The magnetic order is undecided, since the lowest states are too close to rank with confidence."]}, "run_times": {"this_property": ["HSE06 single point with band energies, 3 runs (18 atoms, 16 k-points, spin-polarised): from 8.0 min (bands at 5 k-points) to 13 min (bands at 7 k-points) on 16 vCPUs (Intel Xeon), summing to 32 min.", "PBEsol+U single point, 2 runs (18 atoms, 9 k-points, spin-polarised): 36 to 38 s each on 4 vCPUs (Intel Xeon).", "PBEsol+U search for the lowest filling of the orbitals (18 atoms, 9 k-points, spin-polarised, light settings): 1.7 min on 4 vCPUs (Intel Xeon).", "Together these used 8.8 vCPU-hours."]}}